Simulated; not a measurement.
{"formula": "Sm3TbO6", "space_group": "R-3", "property": "refractive index and optical absorption", "method": {"name": "r²SCAN by independent particles, moved to HSE06's gap, without excitons, local fields, phonons or spin–orbit coupling", "program": "our DFT code", "known_error": "We have no test with 4f electrons held in the core, and in our tests on 54 other crystals with direct gaps over 1.2 eV, it missed the refractive index measured below the gap by 3% on average."}, "notes": ["The 4f electrons of Sm and Tb are held in the core, so every transition from or to them is missing, and the real crystal can absorb light below these onsets.", "The remaining notes are on the crystal's structure and ground state.", "Sm and Tb are calculated as trivalent, with their 4f electrons held in the core, so those moments and levels are left out. Their PAW files are pslibrary's, regenerated with an added f projector that was set by agreement with VASP.", "The gap in r²SCAN is usually too narrow, unless a real 4f level lies inside it."], "values": {"refractive_index_at_long_wavelengths": 1.92, "electronic_permittivity": 3.7, "refractive_index_at_589_nm": 1.96, "birefringence_at_long_wavelengths": 0.003, "birefringence_at_589_nm": 0.004, "abbe_number": 41, "onset_of_direct_absorption_at_1_per_μm_eV": 5.52, "onset_above_band_gap_eV": 0.09, "onset_of_direct_absorption_at_10_per_μm_eV": 6.42, "direct_absorption_at_589_nm_per_μm": 0, "efficiency_of_an_ideal_solar_cell_0.5_μm_thick_by_direct_absorption_percent": 0.0}, "structure": {"cell": {"a": 9.836, "c": 11.514}, "sites": [["Sm", "18f", 0.0386, 0.2657, 0.2095], ["Tb", "3a", 0, 0, 0], ["Tb", "3b", 0, 0, 0.5], ["O", "18f", 0.0269, 0.2167, 0.4042], ["O", "18f", 0.0279, 0.1865, 0.8722]], "relaxed_in": "r²SCAN", "starting_structure": "a calculated one from the Alexandria database"}, "ground_state": {"method": "r²SCAN", "program": "our DFT code", "energy_above_hull_meV_per_atom": 10, "magnetic_order_without_4f_moments": "none"}, "notes_on_the_results": {"notes": ["Every transition is moved up by 0.98 eV, which makes the least direct gap 5.43 eV, as in HSE06. That is also its band gap.", "The transition across r²SCAN's least direct gap, at Γ, is allowed: its Kane energy 2|p|²/m is 1.47 eV, as a mean over polarisations (2.2 across c and 0.00 along c). That is summed over the 2 transitions within about 0.03 eV of the lowest.", "Some polarisation reaches 1 per μm at 5.46 eV, and at 5.86 eV all of them do, a spread of 0.40 eV. By axis, it is first reached at 5.46 eV across c and 5.86 eV along c.", "Up to 12 eV, the mean ε₂, smoothed by 0.1 eV, has a peak of 5.3 at 8.8 eV.", "The onsets share the error of HSE06's gap. In our tests on crystals other than halides to which it gave 4 to 6 eV, HSE06 missed 14 measured band gaps by 0.4 eV on average, nearly always too narrow, and 28 edges of absorption by as much, either way.", "The remaining notes are on the crystal's structure and ground state.", "Sm's empty 4f level may really lie below the conduction band, and narrow the gap. Tb's filled 4f level can really lie above the anions' bands, and narrow the gap greatly."]}, "run_times": {"this_property": ["Our DFT code, HSE06 single point with band energies (20 atoms, 3×3×3 k-mesh, bands at 3 k-points): 3.2 min on 16 vCPUs (Intel Xeon).", "Our DFT code, r²SCAN single point with independent-particle optics (20 atoms, 54 k-points, 186 bands, k·p interpolation between the k-points): 2.2 min on 4 vCPUs (Intel Xeon).", "Our DFT code, r²SCAN single point with independent-particle optics (20 atoms, 54 k-points, 1 k-point for the optics, 77 empty bands): 39 s on 4 vCPUs (Intel Xeon).", "Together these used 62 vCPU-minutes."]}}